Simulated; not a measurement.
{"formula": "AgCu2O4", "space_group": "I4_1/a", "property": "orbital make-up of the electronic states", "method": {"name": "r²SCAN, with Löwdin's projections of the states", "program": "our DFT code", "known_error": "In our tests on 61 crystals, our DFT code and VASP agreed within 0.05 eV on a centre and 1 point on a share nine times in ten, but another choice of orbitals often changes a share by 10 to 60% of itself, and typically moves a centre by 0.1 eV, or by 0.3 for an early metal's d and 0.7 for a metal's p."}, "notes": ["Our DFT code projects the states on free atoms' orbitals, made orthogonal by Löwdin's method, and our own script averages over energy, so counts and shares are approximate.", "A shell's centre is the mean energy of the middle 80% of its filled states, over all its element's atoms, and its marks are the means around their 10% and 90% points. Its count includes its share of the bonds, so a formally empty shell has one too.", "What a shell has below the lowest energy that is counted, as in the 2s bands of N, O and F, is left out, so its count can be short.", "Energies are from the Fermi level, and states are counted down to −12 eV. A shell may have gaps between its marks, so its centre is a mean and needn't be a level. Weight in a distant band can pull a mark far out, and the centre too.", "Densities of states are of both spins, and are converged to about 5%, except beside narrow peaks and in dips. Those at the Fermi level are averaged over about 0.1 eV, so beside a steep edge they take in its tail.", "The rest of the states lies in shells that aren't named, such as most elements' outer s, or in no orbital, as between the atoms. Most metals' empty p shells aren't projected on, so their neighbours' counts and shares take in part of that weight.", "The remaining notes are on the crystal's structure and ground state.", "r²SCAN binds monovalent Cu in oxides too weakly against divalent Cu and the metal, by about 0.1 eV for each Cu atom in our test against measurement. So it makes Cu₂O unstable against CuO and Cu, though the real one is stable."], "caution": "The crystal's structure or ground state is in some doubt; see the notes after the results.", "structure": {"origin_choice": 2, "cell": {"a": 5.465, "c": 10.087}, "sites": [["Ag", "4a", 0, 0.25, 0.125], ["Cu", "8d", 0, 0, 0.5], ["O", "16f", 0.1911, 0.0265, 0.3508]], "relaxed_in": "r²SCAN", "starting_structure": "a calculated one from the Alexandria database"}, "values": {"filled_shells": {"Ag 4d": {"electrons_per_atom": 9.3, "centre_eV": -3.87, "lower_mark_eV": -6.3, "upper_mark_eV": -1.8}, "Cu 3d": {"electrons_per_atom": 9.1, "centre_eV": -3.79, "lower_mark_eV": -6.3, "upper_mark_eV": -1.9}, "O 2p": {"electrons_per_atom": 4.9, "centre_eV": -4.0, "lower_mark_eV": -6.8, "upper_mark_eV": -1.3}}, "states_at_the_fermi_level_per_eV_per_atom": 0.44, "mean_states_per_eV_per_atom_in_ranges_from_the_fermi_level": {"−1.5 to 0 eV": 0.41, "−0.3 to 0 eV": 0.31, "0 to 0.3 eV": 0.46, "0 to 1.5 eV": 0.46}, "shares_at_the_fermi_level_percent": {"O 2p": 55, "Ag 4d": 20, "Cu 3d": 19, "the rest": 6}, "states_at_the_fermi_level_per_eV_per_atom_of_its_element": {"Ag 4d": 0.62, "Cu 3d": 0.29, "O 2p": 0.42}}, "ground_state": {"method": "r²SCAN", "program": "our DFT code", "energy_above_hull_meV_per_atom": 59, "magnetic_order": "none"}, "notes_on_the_results": {"notes": ["Within 1.5 eV of the Fermi level the density of states, per eV and atom and averaged over about 0.1 eV, is highest (1.04) at −1.25 eV. Within 1.5 eV of the Fermi level it is lowest (0.12) at −0.65 eV.", "The remaining notes are on the crystal's structure and ground state.", "By the formula's charges, there are holes on its Cu, its Ag or its anions, which r²SCAN may spread too far. So the real crystal may have moments or a gap, as most other salts with such holes do in our calculations."]}, "run_times": {"this_property": ["Our DFT code, r²SCAN single point with density of states (14 atoms, 8×8×8 k-mesh, 14×14×14 k-mesh for the density of states): 56 s on 16 vCPUs (Intel Xeon)."]}}